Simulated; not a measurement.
{"formula": "Y3WB7", "space_group": "Cmcm", "property": "Raman spectrum", "method": {"name": "harmonic modes at Γ, from force constants by perturbation theory in r²SCAN", "program": "The DFT code, with our own scripts for the modes and their symmetries", "known_error": "In our tests on 8 metals, half of 23 measured Raman lines were met within 2.1%, but three were 13 to 15% off."}, "notes": ["Only a few kinds of bond are examined in naming a mode's motion, so it may also stretch others.", "The lines' areas aren't calculated.", "The k-points can move a metal's low modes far: in our tests a denser mesh raised one by half in one metal, and made a large imaginary one real in another.", "Wavevectors q are in the reciprocal axes of the conventional cell.", "The values leave out spin–orbit coupling."], "caution": "Some of these results are doubtful; see the notes after them.", "structure": {"cell": {"a": 3.468, "b": 15.999, "c": 9.483}, "sites": [["Y", "4c", 0, 0.2436, 0.25], ["Y", "8f", 0, 0.1066, 0.5602], ["W", "4c", 0, 0.0536, 0.25], ["B", "4c", 0, 0.4563, 0.25], ["B", "8f", 0, 0.2724, 0.5337], ["B", "8f", 0, 0.3655, 0.6473], ["B", "8f", 0, 0.4802, 0.5924]], "relaxed_in": "r²SCAN", "starting_structure": "a measured one from the Crystallography Open Database"}, "values": {"lines_allowed_by_symmetry": 33, "strongest_line_cm-1": null, "strongest_line_percent_of_area": null, "strongest_line_efficiency_1e-9_per_cm_per_sr": null, "total_efficiency_1e-9_per_cm_per_sr": null, "lines": [{"frequency_cm-1": 136, "symmetry": "Ag", "kinetic_energy_and_motion": "W 69%, Y 26%"}, {"frequency_cm-1": 139, "symmetry": "B1g", "kinetic_energy_and_motion": "W 77%, Y 18%"}, {"frequency_cm-1": 162, "symmetry": "B3g", "kinetic_energy_and_motion": "W 66%, Y 31%"}, {"frequency_cm-1": 168, "symmetry": "Ag", "kinetic_energy_and_motion": "Y 89%"}, {"frequency_cm-1": 185, "symmetry": "B1g", "kinetic_energy_and_motion": "Y 91%"}, {"frequency_cm-1": 187, "symmetry": "B1g", "kinetic_energy_and_motion": "Y 86%"}, {"frequency_cm-1": 189, "symmetry": "B3g", "kinetic_energy_and_motion": "Y 93%"}, {"frequency_cm-1": 190, "symmetry": "B2g", "kinetic_energy_and_motion": "Y 99%"}, {"frequency_cm-1": 203, "symmetry": "B3g", "kinetic_energy_and_motion": "Y 84%, W 16%"}, {"frequency_cm-1": 217, "symmetry": "Ag", "kinetic_energy_and_motion": "Y 96%"}, {"frequency_cm-1": 226, "symmetry": "B3g", "kinetic_energy_and_motion": "Y 88%"}, {"frequency_cm-1": 231, "symmetry": "Ag", "kinetic_energy_and_motion": "Y 84%, W 15%"}, {"frequency_cm-1": 437, "symmetry": "B2g", "kinetic_energy_and_motion": "B 99%; stretches B–B"}, {"frequency_cm-1": 438, "symmetry": "B1g", "kinetic_energy_and_motion": "B 95%; stretches B–B"}, {"frequency_cm-1": 453, "symmetry": "Ag", "kinetic_energy_and_motion": "B 95%"}, {"frequency_cm-1": 455, "symmetry": "B3g", "kinetic_energy_and_motion": "B 99%"}, {"frequency_cm-1": 473, "symmetry": "Ag", "kinetic_energy_and_motion": "B 98%"}, {"frequency_cm-1": 504, "symmetry": "B3g", "kinetic_energy_and_motion": "B 99%"}, {"frequency_cm-1": 506, "symmetry": "B1g", "kinetic_energy_and_motion": "B 98%"}, {"frequency_cm-1": 507, "symmetry": "Ag", "kinetic_energy_and_motion": "B 99%"}, {"frequency_cm-1": 552, "symmetry": "B3g", "kinetic_energy_and_motion": "B 100%"}, {"frequency_cm-1": 566, "symmetry": "B2g", "kinetic_energy_and_motion": "B 100%"}, {"frequency_cm-1": 573, "symmetry": "B1g", "kinetic_energy_and_motion": "B 98%"}, {"frequency_cm-1": 575, "symmetry": "B1g", "kinetic_energy_and_motion": "B 100%"}, {"frequency_cm-1": 577, "symmetry": "B2g", "kinetic_energy_and_motion": "B 100%"}, {"frequency_cm-1": 596, "symmetry": "B3g", "kinetic_energy_and_motion": "B 99%; stretches B–B"}, {"frequency_cm-1": 630, "symmetry": "Ag", "kinetic_energy_and_motion": "B 100%; stretches B–B"}, {"frequency_cm-1": 649, "symmetry": "B3g", "kinetic_energy_and_motion": "B 99%; stretches B–B"}, {"frequency_cm-1": 684, "symmetry": "Ag", "kinetic_energy_and_motion": "B 100%; stretches B–B"}, {"frequency_cm-1": 711, "symmetry": "Ag", "kinetic_energy_and_motion": "B 100%; stretches B–B"}, {"frequency_cm-1": 717, "symmetry": "B3g", "kinetic_energy_and_motion": "B 100%; stretches B–B"}, {"frequency_cm-1": 753, "symmetry": "Ag", "kinetic_energy_and_motion": "B 100%; stretches B–B"}, {"frequency_cm-1": 766, "symmetry": "B3g", "kinetic_energy_and_motion": "B 100%; stretches B–B"}], "optical_modes_by_where_symmetry_allows_them": {"Raman": "11Ag + 7B1g + 4B2g + 11B3g", "infrared": "10B1u + 10B2u + 6B3u", "neither Raman nor infrared": "4Au"}}, "ground_state": {"method": "r²SCAN", "program": "dft", "energy_above_hull_meV_per_atom": 0, "magnetic_order": "none"}, "notes_on_the_results": {"notes": ["In r²SCAN the crystal has no gap, so any laser would be in resonance.", "Its harmonic spectrum, by frozen waves, has a mode of 141i cm⁻¹ at q = (1/2, 1/2, 0), so the crystal may distort at 0 K, and all of this is for the undistorted structure."]}, "run_times": {"this_property": ["r²SCAN DFPT Γ-point phonons with their ground state (22 atoms, 432 k-points): 74 min on 16 vCPUs (Intel Xeon)."]}}